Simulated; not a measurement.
{"formula": "Sc4Co3Cu", "space_group": "P4/mmm", "property": "orbital make-up of the electronic states", "method": {"name": "r²SCAN, with Löwdin's projections of the states", "program": "our DFT code", "known_error": "In our tests on 61 crystals, our DFT code and VASP agreed within 0.05 eV on a centre and 1 point on a share nine times in ten, but another choice of orbitals often changes a share by 10 to 60% of itself, and typically moves a centre by 0.1 eV, or by 0.3 for an early metal's d and 0.7 for a metal's p."}, "notes": ["Our DFT code projects the states on free atoms' orbitals, made orthogonal by Löwdin's method, and our own script averages over energy, so counts and shares are approximate.", "A shell's centre is the mean energy of the middle 80% of its filled states, over all its element's atoms, and its marks are the means around their 10% and 90% points. Its count includes its share of the bonds, so a formally empty shell has one too.", "Energies are from the Fermi level, and states are counted down to −12 eV, or −17 for Sc 3d. A shell may have gaps between its marks, so its centre is a mean and needn't be a level. Weight in a distant band can pull a mark far out, and the centre too.", "Densities of states are of both spins, and are converged to about 5%, except beside narrow peaks and in dips. Those at the Fermi level are averaged over about 0.1 eV, so beside a steep edge they take in its tail.", "The rest of the states lies in shells that aren't named, such as most elements' outer s, or in no orbital, as between the atoms. Most metals' empty p shells aren't projected on, so their neighbours' counts and shares take in part of that weight.", "The d shell of Sc is wide enough to take in part of the neighbours' states, so its weight in the filled states and at the Fermi level can be too high.", "The remaining notes are on the crystal's structure and ground state.", "r²SCAN can give a metal moments that are too large, or that the real one lacks, and can choose the wrong order."], "values": {"filled_shells": {"Sc 3d": {"electrons_per_atom": 2.0, "centre_eV": -1.81, "lower_mark_eV": -3.6, "upper_mark_eV": -0.5}, "Co 3d": {"electrons_per_atom": 7.9, "centre_eV": -1.81, "lower_mark_eV": -2.9, "upper_mark_eV": -0.9}, "Cu 3d": {"electrons_per_atom": 9.7, "centre_eV": -3.43, "lower_mark_eV": -3.9, "upper_mark_eV": -2.7}}, "states_at_the_fermi_level_per_eV_per_atom": 0.46, "mean_states_per_eV_per_atom_in_ranges_from_the_fermi_level": {"−1.5 to 0 eV": 1.14, "−0.3 to 0 eV": 0.41, "0 to 0.3 eV": 0.53, "0 to 1.5 eV": 0.55}, "shares_at_the_fermi_level_percent": {"Sc 3d": 49, "Co 3d": 13, "Cu 3d": 3, "the rest": 35}, "states_at_the_fermi_level_per_eV_per_atom_of_its_element": {"Sc 3d": 0.44, "Co 3d": 0.16, "Cu 3d": 0.12}}, "structure": {"cell": {"a": 3.174, "c": 12.649}, "sites": [["Sc", "2g", 0, 0, 0.1226], ["Sc", "2g", 0, 0, 0.3669], ["Co", "1c", 0.5, 0.5, 0], ["Co", "2h", 0.5, 0.5, 0.2501], ["Cu", "1d", 0.5, 0.5, 0.5]], "relaxed_in": "r²SCAN", "starting_structure": "a calculated one from the Alexandria database"}, "ground_state": {"method": "r²SCAN", "program": "our DFT code", "energy_above_hull_meV_per_atom": 0, "magnetic_order": "ferromagnetic"}, "notes_on_the_results": {"notes": ["Within 1.5 eV of the Fermi level the density of states, per eV and atom and averaged over about 0.1 eV, is highest (1.95) at −0.95 eV. Within 1.5 eV of the Fermi level it is lowest (0.41) at −0.15 eV."]}, "run_times": {"this_property": ["Our DFT code, r²SCAN single point with density of states (8 atoms, 363 k-points, 2,646-point k-mesh for the density of states, spin-polarised): 29 s on 16 vCPUs (AMD EPYC)."]}}